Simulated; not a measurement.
{"formula": "HfVCl6", "space_group": "P-31c", "property": "refractive index and optical absorption", "method": {"name": "r²SCAN+U+rVV10 by independent particles, moved to HSE06's gap, without excitons, local fields, phonons or spin–orbit coupling", "program": "dft", "known_error": "We have no test on magnets, and in our tests on 54 other crystals with direct gaps over 1.2 eV, it missed the refractive index measured below the gap by 3% on average."}, "notes": ["In a magnet one shift for all transitions is crude, and those within an ion's own shell, which colour many such crystals, are missing. Local fields would lower the index and the absorption most for light polarised perpendicular to its layers. In our tests on four layered semiconductors, that index less the one within the layers was 0.2 to 0.6 too high, so a large birefringence may be half the real one, and a small one many times too small or of the wrong sign.", "The onsets share the error of HSE06's gap. In our tests on 44 magnetic insulators of 3d metals, HSE06 missed the measured gap, mostly an edge of absorption, by 0.7 eV on average, and was usually too wide.", "The remaining notes are on the crystal's structure and ground state.", "In our tests on five chlorides and bromides, the gap in r²SCAN with a U was up to 1.5 eV too narrow.", "r²SCAN+U+rVV10 can choose the wrong magnetic order, or give one to a crystal that really has none."], "caution": "Some of these results are doubtful; see the notes after them.", "structure": {"cell": {"a": 6.216, "c": 11.705}, "sites": [["Hf", "2c", "1/3", "2/3", 0.25], ["V", "2a", 0, 0, 0.25], ["Cl", "12i", 0.0165, 0.3373, 0.1293]], "relaxed_in": "r²SCAN+U+rVV10 (U = 1 eV on V)", "starting_structure": "a calculated one from the Open Quantum Materials Database"}, "values": {"refractive_index_at_long_wavelengths": 1.91, "electronic_permittivity": 3.64, "refractive_index_at_589_nm": 1.96, "refractive_index_at_589_nm_by_polarisation": {"across c": 1.99, "along c": 1.91}, "birefringence_at_long_wavelengths": 0.059, "birefringence_at_589_nm": 0.08, "abbe_number": 21, "onset_of_direct_absorption_at_1_per_μm_eV": 3.33, "onset_above_band_gap_eV": 0.05, "onset_of_direct_absorption_at_10_per_μm_eV": 3.45, "direct_absorption_at_589_nm_per_μm": 0, "efficiency_of_an_ideal_solar_cell_0.5_μm_thick_by_direct_absorption_percent": 1.8}, "ground_state": {"method": "r²SCAN+U+rVV10", "program": "dft", "energy_above_hull_meV_per_atom": 0, "magnetic_order": "antiferromagnetic", "kind_of_order_is_decided_in_this_method": false}, "notes_on_the_results": {"notes": ["Every transition is moved up by 0.86 eV, which makes the least direct gap 3.28 eV, as in HSE06. That is also its band gap, to within 0.02 eV.", "The transition across r²SCAN+U+rVV10's least direct gap is forbidden or nearly so: its Kane energy 2|p|²/m is under 0.01 eV. The first transition at that point whose mean Kane energy is 1 eV or more lies 2.48 eV higher.", "The polarisations' onsets lie close together: their spread, from where one reaches 1 per μm to where all do, is 0.07 eV.", "Up to 10 eV, the mean ε₂, smoothed by 0.1 eV, has 6 peaks, of which the lowest in energy and the most prominent are 1.8 at 3.6 eV, 4.7 at 5.9 eV, 3.4 at 8.0 eV and 5.2 at 8.7 eV.", "The order of its spins splits polarisations that the given structure makes alike, so the spread of the onsets is unsure, and the birefringence may owe something to that order.", "The remaining notes are on the crystal's structure and ground state.", "The magnetic order is undecided, since the lowest states are too close to rank with confidence.", "The gap depends on the order: in r²SCAN+U+rVV10 and on the same k-points, another state, with a net moment of 3.0 μB per formula unit, has a gap that is 0.11 eV narrower."]}, "run_times": {"this_property": ["HSE06 single point with band energies (32 atoms, 8 k-points, bands at 5 k-points, spin-polarised): 68 s on 32 vCPUs (AMD EPYC).", "r²SCAN+U+rVV10 single point with independent-particle optics (32 atoms, 72 k-points, 345 bands, k·p interpolation between the k-points, spin-polarised): 2.7 min on 16 vCPUs (AMD EPYC).", "r²SCAN+U+rVV10 single point with independent-particle optics (32 atoms, 72 k-points, 1 k-point for the optics, 95 empty bands, spin-polarised): 77 s on 16 vCPUs (AMD EPYC).", "Together these used 99 vCPU-minutes."]}}